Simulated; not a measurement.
{"formula": "ZrZn2", "space_group": "Fd-3m", "property": "relaxed structure and ground state", "method": {"name": "LAK", "program": "VASP 6.6.1", "in_general": "The crystal is relaxed with density functional theory in VASP, a plane-wave PAW code, using LAK, a meta-GGA functional, with spin. DFT starts from a learned potential's guess (PET-MAD or PET-OMat) where that lies near the starting structure, and from the starting structure too where the guess goes far. A few collinear magnetic orders are tried wherever a moment survives, and the relaxation keeps the starting symmetry unless such an order lowers it. All this is at 0 K, for perfectly ordered crystals, without zero-point energy, spin–orbit coupling, a Hubbard U or long-range dispersion forces. VASP gives the energies, forces and stresses, and our own optimiser moves the atoms and the cell, with the stress corrected for the finite cutoff."}, "values": {"volume_Å3_per_atom": 17.42, "density_g_per_cm3": 7.05, "formation_energy_eV_per_atom": -0.388, "band_gap_eV": 0.0, "magnetic_order": "ferromagnetic", "net_spin_moment_μB_per_formula_unit": 1.17, "largest_atomic_spin_moment_μB": 0.76}, "structure": {"origin_choice": 2, "cell": {"a": 7.477}, "sites": [["Zr", "8a", 0.125, 0.125, 0.125], ["Zn", "16d", 0.5, 0.5, 0.5]], "relaxed_in": "LAK", "starting_structure": "a measured one from the Crystallography Open Database", "before_relaxation": {"space_group": "Fd-3m", "origin_choice": 2, "cell": {"a": 7.397}, "sites": [["Zr", "8a", 0.125, 0.125, 0.125], ["Zn", "16d", 0.5, 0.5, 0.5]]}}, "measured": ["Measured at an unlisted temperature: a = 7.397 Å (Schreurs et al., Materials Research Bulletin 24, 1141, 1989; COD 1540924). The relaxed volume is 3.3% larger."], "notes_on_the_results": {"notes": ["Relaxed ZrZn₂: space group Fd-3m, 6 atoms in the primitive cell, 17.42 Å³ per atom, 7.05 g/cm³", "Neighbours: Zr has 12 Zn at 3.10 Å and 4 Zr at 3.24 Å. Zn has 6 Zn at 2.64 Å and 6 Zr at 3.10 Å [icosahedron].", "Formation energy: −0.388 eV per atom, from hcp Zr (space group P6_3/mmc) and hcp Zn (space group P6_3/mmc).", "Magnetism: ferromagnetic, with a net moment of 1.17 μB per formula unit (μ₀M = 0.261 T). The moments within atomic spheres, whose radii are about 0.4 of each atom's shortest bond and so grow with it, are Zr 0.76 μB.", "This is the lowest state found from seven collinear starts. On the structure relaxed from parallel spins, rougher runs with fewer k-points give the states these energies in meV per Zr, by the share of Zr–Zr pairs that are opposed: parallel, 0; 1/4 at 3.24 Å and 7/12 at 6.20 Å, +76; 1/4 at 3.24 Å and 3/4 at 6.20 Å, +80; half at 3.24 Å and half at 6.20 Å (0.5 μB on Zr), +115. With each relaxed and with the full k-points, the best other state lies 65 meV per Zr higher. The list leaves out further states, from +168 up.", "Band gap (LAK): none, so it is a metal. The density of states at the Fermi level, averaged over about 0.1 eV, is 0.39 per eV per atom. Its spin polarisation is 16%, in favour of the majority spin."]}, "run_times": {"this_calculation": ["VASP, LAK single point, 9 runs: from 80 s (6 atoms, 6×6×6 k-mesh, light settings) to 13 min (12 atoms, 108 k-points, spin-polarised, light settings) on 4 vCPUs (Intel Xeon), summing to 48 min.", "VASP, LAK single point, 3 runs (spin-polarised): from 5.2 min (12 atoms, 256 k-points) to 29 min (24 atoms, 108 k-points) on 16 vCPUs, summing to 46 min.", "The learned potential PET-OMat, finite-difference Hessian to precondition DFT's relaxation, 3 runs: from 9 s (6 atoms) to 13 s (24 atoms) on 4 vCPUs (AMD EPYC), summing to 34 s.", "VASP, LAK relaxation, 3 runs (spin-polarised): from 4.6 min (6 atoms, 6×6×6 k-mesh, 3 steps) to 43 min (24 atoms, 48 k-points, 5 steps) on 16 vCPUs, summing to 57 min.", "VASP, LAK single point with band energies (6 atoms, 432 k-points, bands at 45 k-points, spin-polarised): 3.4 min on 16 vCPUs (Intel Xeon).", "Together these used 32 vCPU-hours."]}}